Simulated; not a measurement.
{"material": "amorphous Si₆₂H₃₀C₈ at 1.875 g/cm³", "family": "covalent amorphous films", "design": {"base": "Si", "second": "H", "second_percent": 30, "third": "C", "third_percent": 8, "fourth": null, "fourth_percent": 0, "packing": 85}, "nominal_atomic_percent": {"C": 8.0, "H": 30.0, "Si": 62.0}, "method": "One cell of this glass, which learned potentials quenched from the melt and DFT then relaxed. One cell's values scatter about the glass's. Springs hindered gas molecules from forming while it was hot, and where there is Si they also hinder any O from bonding to C or H. The density is an input. So fast a quench leaves far more dangling bonds than a real film has, and the composition may really crystallise or unmix. VASP then calculated the cells in r²SCAN+rVV10 at one k-point, without spin. A cell counts as relaxed if no force is over 0.15 eV/Å. A learned potential proposes how the ions follow a strain or a field, and directions in which it slides are pinned. That can leave one cell's modulus a fifth too high. The moduli are Voigt's averages, an upper bound. Neighbours are counted within 0.4 Å of the sum of their covalent radii but not across four-membered rings, and their means are over the atoms other than hydrogen. The mean bond length averages each kind of bond's median, and leaves out bonds to hydrogen. The formation energy is from the elements' crystals and molecules, whose runs had their own cutoff and k-meshes, with no correction. The electrons' responses are plain r²SCAN's. The spectrum is of independent electrons on a finer mesh, with the empty bands raised by HSE06's shift. The index is at 633 nm, from ε∞ in a finite field, with that spectrum's dispersion. A defect's absorption can pull a cell's index below √ε∞.", "check_against_measurements": {"summary": "Against measurements on deposited films, at their measured densities, this method's mean error, and its root-mean-square error in a change, were: Young's modulus 15% high and 31% (9 cases, and 4 with no value); index 31% high and 76% (10 cases, and 7 with no value); dielectric constant κ 4% low and 23% (13 cases, and 1 with no value). Over amorphous materials of all sorts, they were 1% high and 2% for 50 bond lengths, and 1% high and 13% for 53 coordination numbers. The index did no better than predicting no change. No formation energy or thermal conductivity was compared.", "properties": {"Young's modulus": {"bar": "missed, with an error in a change of 31%, against a bar of 22% and 143% for predicting no change", "least_change_taken_as_resolved": "37%"}, "dielectric constant κ": {"bar": "missed, with an error in a change of 23%, against a bar of 15% and 40% for predicting no change", "least_change_taken_as_resolved": "27%"}, "mean bond length": {"bar": "missed, with an error in a change of 2.7% among films, against a bar of 2% and 22% for predicting no change", "least_change_taken_as_resolved": "4%"}, "mean coordination number": {"bar": "missed, with an error in a change of 13% (15% among films), against a bar of 10% and 69% for predicting no change", "least_change_taken_as_resolved": "17%"}}, "failed": {"refractive index": "an error in a change of 76%, against a bar of 3.5% and 18% for predicting no change"}}, "caution": "Some of these results are doubtful; see the notes after them.", "atoms_in_the_cell": {"C": 11, "H": 38, "Si": 79}, "density_g_per_cm3": 1.875, "youngs_modulus_gpa": 71.638, "mean_coordination": 3.956, "mean_bond_length_angstrom": 2.319, "formation_energy_ev_per_atom": 0.135, "pressure_gpa": -1.266, "bulk_modulus_gpa": 42.85, "shear_modulus_gpa": 29.327, "failures": [], "structure_from_the_learned_potential": {"cubic_cell_side_angstrom": 12.838, "positions_angstrom": {"C": [[5.248, 1.832, 9.496], [5.332, 9.692, 11.886], [6.34, 6.435, 0.195], [2.275, 8.888, 0.832], [0.689, 8.064, 10.717], [6.506, 9.603, 1.782], [2.713, 3.316, 7.442], [5.864, 12.374, 0.248], [1.024, 9.545, 10.804], [5.3, 3.353, 9.622], [5.96, 5.916, 11.667]], "H": [[6.221, 8.609, 1.422], [0.704, 8.597, 8.402], [1.227, 8.586, 0.855], [9.619, 9.74, 12.759], [11.435, 8.056, 0.218], [2.065, 9.699, 11.089], [5.539, 6.702, 11.038], [5.551, 9.908, 10.843], [2.059, 3.762, 11.834], [6.836, 5.515, 11.156], [4.788, 1.392, 10.383], [0.393, 10.05, 11.538], [3.124, 2.631, 8.191], [0.88, 10.051, 9.85], [6.075, 0.736, 7.133], [6.577, 1.889, 11.826], [4.357, 3.73, 10.022], [6.058, 3.618, 10.361], [1.436, 7.532, 10.124], [4.448, 11.444, 9.587], [5.381, 8.613, 12.003], [2.797, 8.249, 0.119], [4.259, 4.502, 0.701], [1.092, 11.624, 12.817], [5.477, 6.848, 0.725], [4.677, 1.48, 8.636], [0.751, 7.625, 11.716], [6.248, 1.405, 9.405], [8.698, 4.926, 9.965], [2.313, 9.914, 0.469], [7.099, 7.217, 0.122], [5.21, 12.434, 12.206], [4.305, 10.009, 12.068], [9.917, 2.817, 11.375], [6.754, 5.643, 0.824], [2.013, 12.745, 9.603], [3.071, 5.286, 9.37], [5.216, 5.127, 11.741]], "Si": [[12.274, 10.065, 3.254], [7.247, 10.862, 8.152], [0.602, 0.395, 9.682], [11.403, 5.834, 8.697], [3.986, 8.414, 8.631], [7.891, 4.018, 7.169], [3.054, 8.789, 2.535], [9.254, 5.941, 4.46], [10.809, 9.707, 8.89], [10.291, 9.229, 6.61], [10.403, 2.013, 4.992], [5.627, 6.794, 8.077], [0.069, 4.177, 9.419], [12.745, 1.389, 11.705], [12.055, 12.257, 2.348], [1.896, 8.458, 7.521], [5.37, 10.57, 4.892], [2.059, 4.815, 8.38], [6.548, 10.579, 0.156], [9.544, 2.088, 2.711], [7.396, 0.078, 6.929], [10.883, 4.346, 5.154], [0.575, 3.659, 11.655], [1.494, 2.227, 6.51], [11.067, 6.894, 12.181], [12.602, 11.903, 6.255], [11.779, 11.961, 8.519], [8.66, 10.569, 11.966], [9.041, 5.558, 8.65], [9.409, 7.24, 2.506], [2.009, 12.478, 3.81], [6.02, 3.87, 3.348], [5.716, 4.343, 8.053], [12.162, 5.812, 6.497], [6.69, 8.666, 4.975], [9.138, 12.836, 12.448], [7.804, 7.617, 8.662], [2.881, 2.691, 2.95], [4.13, 3.845, 6.328], [7.201, 5.055, 5.102], [2.79, 6.441, 3.011], [11.643, 7.813, 3.11], [4.039, 4.621, 2.172], [7.929, 9.173, 2.974], [9.842, 12.732, 1.893], [3.82, 11.35, 6.5], [8.576, 9.746, 9.744], [10.909, 10.792, 5.02], [2.685, 0.655, 1.821], [3.065, 0.573, 5.686], [7.285, 2.276, 2.127], [6.027, 0.793, 3.429], [8.989, 11.258, 3.615], [4.504, 2.203, 4.6], [7.128, 12.119, 4.771], [8.996, 1.816, 6.966], [10.806, 3.887, 1.68], [12.378, 5.175, 0.331], [1.7, 10.371, 6.176], [1.628, 6.327, 6.677], [10.561, 1.164, 8.662], [9.567, 5.682, 0.747], [7.049, 1.007, 0.084], [12.326, 4.319, 3.391], [8.007, 9.06, 6.826], [5.618, 6.726, 5.694], [12.7, 2.126, 8.266], [0.722, 0.064, 0.648], [1.67, 10.139, 3.884], [4.921, 10.222, 2.648], [0.443, 6.166, 2.394], [12.54, 0.644, 4.394], [0.917, 2.696, 4.234], [10.449, 1.45, 11.085], [4.777, 12.423, 1.785], [4.891, 10.589, 8.443], [11.764, 7.742, 10.043], [10.926, 7.384, 5.367], [3.424, 5.883, 5.236]]}}, "structure_relaxed_by_dft": {"cubic_cell_side_angstrom": 12.838, "positions_angstrom": {"C": [[5.283, 1.819, 9.482], [5.354, 9.821, 11.895], [5.968, 6.608, 0.118], [2.28, 8.871, 0.812], [0.688, 8.031, 10.753], [6.543, 9.626, 1.8], [2.744, 3.302, 7.423], [5.943, 12.417, 0.3], [0.996, 9.522, 10.847], [5.306, 3.345, 9.591], [5.633, 5.993, 11.613]], "H": [[6.256, 8.637, 1.416], [0.732, 8.619, 8.433], [1.238, 8.535, 0.843], [9.696, 9.784, 12.763], [11.577, 7.954, 0.304], [2.043, 9.7, 11.11], [5.253, 6.744, 10.913], [5.39, 10.337, 10.937], [2.257, 3.608, 11.694], [6.526, 5.542, 11.17], [4.838, 1.38, 10.383], [0.363, 10.006, 11.599], [3.174, 2.616, 8.169], [0.816, 10.032, 9.897], [6.082, 0.714, 7.139], [6.614, 1.937, 11.828], [4.35, 3.712, 9.978], [6.054, 3.634, 10.338], [1.419, 7.517, 10.119], [4.459, 11.463, 9.512], [5.525, 8.763, 11.707], [2.817, 8.25, 0.087], [4.258, 4.435, 0.74], [1.2, 11.591, 0.022], [5.104, 7.128, 0.55], [4.709, 1.449, 8.627], [0.783, 7.573, 11.743], [6.294, 1.411, 9.385], [8.668, 4.876, 9.964], [2.282, 9.903, 0.453], [6.794, 7.319, 0.02], [5.286, 12.466, 12.253], [4.337, 9.946, 12.282], [10.027, 2.85, 11.371], [6.303, 5.851, 0.832], [2.054, 12.681, 9.566], [3.102, 5.287, 9.35], [4.866, 5.219, 11.704]], "Si": [[12.266, 10.026, 3.241], [7.259, 10.835, 8.151], [0.64, 0.322, 9.667], [11.429, 5.803, 8.764], [3.986, 8.383, 8.74], [7.916, 3.992, 7.165], [3.065, 8.799, 2.517], [9.261, 5.944, 4.436], [10.829, 9.634, 8.909], [10.307, 9.184, 6.611], [10.392, 2.033, 4.979], [5.637, 6.805, 8.066], [0.116, 4.132, 9.441], [12.827, 1.341, 11.693], [12.067, 12.215, 2.328], [1.919, 8.432, 7.561], [5.396, 10.58, 4.885], [2.084, 4.799, 8.375], [6.612, 10.611, 0.185], [9.626, 2.125, 2.659], [7.407, 0.056, 6.947], [10.906, 4.353, 5.209], [0.756, 3.583, 11.636], [1.497, 2.208, 6.53], [11.057, 6.81, 12.302], [12.617, 11.849, 6.269], [11.783, 11.907, 8.532], [8.71, 10.584, 11.966], [9.066, 5.518, 8.663], [9.391, 7.224, 2.466], [2.007, 12.494, 3.804], [6.139, 3.947, 3.252], [5.729, 4.349, 8.028], [12.17, 5.809, 6.551], [6.725, 8.675, 4.98], [9.192, 0.026, 12.426], [7.829, 7.59, 8.671], [2.915, 2.676, 3.033], [4.156, 3.851, 6.29], [7.212, 5.063, 5.115], [2.807, 6.445, 3.015], [11.646, 7.769, 3.057], [4.036, 4.6, 2.204], [7.971, 9.174, 2.99], [9.863, 12.746, 1.885], [3.817, 11.293, 6.484], [8.59, 9.721, 9.753], [10.923, 10.746, 5.022], [2.734, 0.69, 1.822], [3.036, 0.525, 5.728], [7.361, 2.306, 2.112], [6.075, 0.874, 3.466], [9.024, 11.268, 3.625], [4.469, 2.101, 4.689], [7.156, 12.139, 4.772], [9.012, 1.788, 6.986], [10.801, 3.986, 1.642], [12.475, 5.058, 0.277], [1.7, 10.303, 6.171], [1.635, 6.318, 6.687], [10.606, 1.143, 8.659], [9.355, 5.684, 0.719], [7.114, 1.05, 0.074], [12.317, 4.309, 3.417], [8.027, 9.038, 6.837], [5.617, 6.748, 5.692], [12.739, 2.088, 8.291], [0.776, 0.033, 0.659], [1.657, 10.131, 3.876], [4.931, 10.234, 2.646], [0.467, 6.111, 2.364], [12.48, 0.623, 4.405], [0.901, 2.665, 4.252], [10.528, 1.469, 11.083], [4.817, 12.466, 1.821], [4.908, 10.536, 8.424], [11.739, 7.684, 10.153], [10.959, 7.356, 5.348], [3.428, 5.89, 5.237]]}}, "notes_on_the_results": {"known_limit": "A later test found that the cells of amorphous Si₆₂H₃₀C₈ at 1.875 g/cm³ (a packing of 85) have partly unmixed. On average, Si is 95% of the atoms in a cell's richer half and 37% in the other, where a random mix would give about 69% and 55%. The means over the cells may therefore depend on their size, and needn't be a uniform film's. "}, "run_times": ["melt and quenches on learned NEPs in LAMMPS, and an anneal on PET-MAD-S 1.6, 6 runs (126 to 128 atoms): 5,557 to 6,686 s each on 4 vCPUs (AMD EPYC).", "r²SCAN+rVV10 relaxation in VASP, 6 runs (126 to 128 atoms): 854 to 1,135 s each on 16 vCPUs (AMD EPYC).", "r²SCAN response to a field in VASP, with no result, 2 runs: 98 to 106 s each on 16 vCPUs (AMD EPYC).", "r²SCAN+rVV10 elastic constants in VASP, 6 runs (126 to 128 atoms): 1,147 to 1,946 s each on 16 vCPUs (AMD EPYC).", "HSE06 levels in VASP, 4 runs (126 to 127 atoms): 118 to 148 s each on 16 vCPUs (AMD EPYC).", "r²SCAN optical spectrum in VASP, 4 runs (126 to 127 atoms): 479 to 748 s each on 16 vCPUs (AMD EPYC, Intel Xeon).", "r²SCAN response to a field in VASP, 2 runs (127 atoms): 1,504 to 1,892 s each on 16 vCPUs (AMD EPYC, Intel Xeon).", "r²SCAN+rVV10 force constants in VASP, 2 runs (127 atoms): 690 to 1,042 s each on 16 vCPUs (AMD EPYC, Intel Xeon)."]}